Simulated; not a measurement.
{"step": "SiBr3N(CH3)2* → N(CH3)2* + SiBr3*", "face": "ScSi(010)", "about": "Part of a network of reactions for the thermal atomic layer deposition of ScSi on itself. The slab was cut from the crystal at rev-vdW-DF2's lattice (a = 3.975, b = 9.870, c = 3.658 Å), and is 7.6 Å thick, with its lowest 50% of atoms held and Sc and Si outermost. In rev-vdW-DF2 it had the lowest surface energy of 26 endings of 9 low-index faces that aren't polar, each in its smallest cell, at chemical potentials midway between those of the film's equilibria with its two neighbouring solids. In rev-vdW-DF2's tests of this slab with Cl, CO and an adatom, a finer k-mesh than the energies' moved an energy of adsorption by up to 0.01 eV (0.6%), a wider cell (where the site was the same) by 0.007 eV (0.3%), and more held layers by 0.02 eV (1.1%), where the percentages are of those energies' mean size. Its low work function can bring the program's warning of density in the vacuum, but 7.5 Å more vacuum moved the energies of HN(CH₃)₂, CH₃ and Br by at most 0.001 eV (0.1% of their binding).", "method": "Plane-wave PAW DFT in our DFT code. rev-vdW-DF2 made the structures and vibrations, from starts that learned potentials proposed, and r²SCAN+rVV10, optB88-vdW and RPBE are single points on those structures. optB88-vdW is close kin to rev-vdW-DF2, so their agreement shows little, and RPBE has no dispersion, so it binds large fragments too weakly. A star marks what is adsorbed. Each fragment is alone in its cell on a clean face, where a film that grows is crowded and rough. Energies are electronic, with no zero-point energy unless they say so. The slab is Sc32Si32, with its lowest 32 atoms held, in a cell of 1.16 nm² by 27.5 Å, with a dipole correction. Its k-mesh is 2×2 shifted for structures and 3×3 for energies, which are extrapolated from a Gaussian smearing of 0.2 eV. Each energy had a search for lower electronic states. rev-vdW-DF2's also tested for a magnet, and the other methods have spin only where it found one. Reactants and products are each at their lowest found, and apart, from runs that aren't among those timed here. For a metal complex that any cycle doses, a whole silane, H2, O2, O3 and N2O, that is only among the forms in which it lands from the gas.", "search": "The learned potential PET-MAD began 36 scans and 80 guesses with the bonds half made, and refined the lowest. Another learned potential climbed from 32 copies of the lowest tops.", "known_errors": ["Against 9 binding energies of H, O and small molecules on Ru, Rh and Ir, derived from measurements, the mean absolute error was 0.33 eV (29% of the mean size) in rev-vdW-DF2, 0.49 (43%) in r²SCAN+rVV10, 0.33 (29%) in optB88-vdW and 0.29 (25%) in RPBE. In rev-vdW-DF2, all of them were too strong. RPBE's error is mostly that of NH₃ and two alkanes, which it binds too weakly or not at all. In rev-vdW-DF2, 7 differences between them of over 0.2 eV (0.61 on average) were 25% off, and 100% had the right sign. So rev-vdW-DF2 missed our pass mark (0.2 eV and 25%, with differences under 50% off and 85% right in sign). Trends between faces are barely tested. No measured case had a halogen, a precursor or a large ligand, or was on Mo or a compound.", "A random 162 steps were searched again on PET-MAD alone, about three times as hard and from another seed. In rev-vdW-DF2 its top was over 0.1 eV lower (about 14% of a typical barrier) in 24, and that much higher in 11. Only 10 of the lower ones were converged saddles that lead to the products, and those were at most 0.5 eV lower.", "As a test of the program alone, VASP made r²SCAN+rVV10 single points on the same structures for 1099 steps of smaller fragments without spin. Its barriers differed from our DFT code's by a mean 0.004 eV (0.6% of their mean size), and by at most 0.03."], "outcome": "Its barrier is unknown, which doesn't show that the step is slow. DFT converged no saddle on the lowest proposed path, and gave no sound estimate of its top.", "notes": ["SiBr3N(CH3)2* has no energy, as it relaxed to SiBrN(CH3)2* + 2 Br*."], "run_times": ["a search for a fragment's poses with the learned potential PET-MAD (77 atoms): 943 s on 16 vCPUs (AMD EPYC).", "a search for a step's saddles with the learned potential PET-MAD (77 atoms): 3,200 s on 16 vCPUs (AMD EPYC).", "rev-vdW-DF2 search for a saddle and its ends in our DFT code, with the learned potential PET-MAD choosing the steps (77 atoms): 3,027 s on 16 vCPUs (AMD EPYC).", "rev-vdW-DF2 relaxation of a slab in our DFT code (64 atoms): 66 s on 16 vCPUs (Intel Xeon).", "rev-vdW-DF2 single point on a slab in our DFT code, with a search for lower electronic states, 2 runs (64 atoms): 44 to 457 s each on 16 vCPUs (Intel Xeon).", "r²SCAN+rVV10 single point on a slab in our DFT code, with a search for lower electronic states (64 atoms): 309 s on 16 vCPUs (Intel Xeon).", "optB88-vdW single point on a slab in our DFT code, with a search for lower electronic states (64 atoms): 57 s on 16 vCPUs (Intel Xeon).", "RPBE single point on a slab in our DFT code, with a search for lower electronic states (64 atoms): 38 s on 16 vCPUs (AMD EPYC).", "searches for saddles and their ends with a learned potential, and not DFT (77 atoms): 19 s on one shared H100.", "rev-vdW-DF2 relaxation of a held top in our DFT code, with the learned potential PET-MAD choosing the steps (77 atoms): 310 s on 16 vCPUs (Intel Xeon)."]}